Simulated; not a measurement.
{"formula": "C6H8AuN3", "space_group": "C2/m", "property": "band gap under pressure", "method": {"name": "r²SCAN+rVV10, from cells of slightly less and more volume with the shape and atoms relaxed, at 0 K", "program": "dft", "known_error": "In our tests of r²SCAN on nine mostly stiff crystals without moments, the gap's dE/d ln V was on average 1.0 eV from the measured one and its dE/dP 7 meV per GPa, though a soft crystal's error per GPa can be many times that."}, "notes": ["Its molecules, chains or layers are only weakly bound to one another, so the modulus, and any slope per GPa, is rough.", "The slopes leave out spin–orbit coupling, which can change them.", "The remaining notes are on the crystal's structure and ground state.", "With spin–orbit coupling a gap in r²SCAN+rVV10 is usually too narrow, so it needn't be nearer the real one than the gap without."], "caution": "Some of these results are doubtful; see the notes after them.", "values": {"gap_slope_with_pressure_meV_per_GPa": -341, "gap_slope_with_log_volume_eV": 4.77, "least_direct_gap_slope_with_log_volume_eV": 4.77, "hydrostatic_bulk_modulus_GPa": 14.0}, "structure": {"cell": {"a": 15.543, "b": 6.16, "c": 7.901, "beta": 107.56}, "sites": [["Au", "2a", 0, 0, 0], ["Au", "2b", 0, 0.5, 0], ["C", "4i", 0.0576, 0, 0.2609], ["C", "4i", 0.2192, 0, 0.9197], ["C", "4i", 0.2478, 0, 0.0998], ["C", "4i", 0.2965, 0, 0.6834], ["C", "4i", 0.371, 0, 0.0069], ["C", "4i", 0.3993, 0, 0.3326], ["N", "4i", 0.0948, 0, 0.4127], ["N", "4i", 0.2956, 0, 0.866], ["N", "4i", 0.3408, 0, 0.1504], ["H", "4i", 0.1522, 0, 0.8262], ["H", "4i", 0.2102, 0, 0.1944], ["H", "4i", 0.3665, 0, 0.684], ["H", "4i", 0.4687, 0, 0.3282], ["H", "8j", 0.1117, 0.3538, 0.5984], ["H", "8j", 0.238, 0.3566, 0.3851]], "relaxed_in": "r²SCAN+rVV10", "starting_structure": "a measured one from the Crystallography Open Database"}, "ground_state": {"method": "r²SCAN+rVV10", "program": "dft", "energy_above_hull_meV_per_atom": 231, "band_gap_eV": 1.85, "band_gap_with_spin_orbit_eV": 1.69, "magnetic_order": "none"}, "notes_on_the_results": {"notes": ["With 2% less and more volume (steps of 0.02 in ln V), and the shape and atoms relaxed, the pressure changes by +0.30 and −0.26 GPa, which is a bulk modulus of 14.0 GPa. Each 1% of volume changes a by 0.25%, b by 0.41% and c by 0.30%, and the angles too.", "The r²SCAN+rVV10 gap changes by −96 meV when squeezed and by +94 meV when stretched, so dE/d ln V is 4.77 eV and dE/dP is −340.5 meV per GPa.", "The gap stays direct, so the least direct gap has nearly the same slope.", "A small strain leads to a lower energy, so the structure may be unstable, and these results are for it with its symmetry kept.", "The remaining notes are on the crystal's structure and ground state.", "In our tests on crystals of molecules, so narrow a gap in r²SCAN+rVV10 was typically 25 to 40% narrower than HSE06's."]}, "run_times": {"this_property": ["r²SCAN+rVV10 relaxation in a fixed cell, 9 runs (36 atoms, 96 k-points): from 15 s (2 steps) to 48 s (8 steps) on 16 vCPUs (Intel Xeon), summing to 4.3 min.", "r²SCAN+rVV10 single point with band energies, 3 runs (36 atoms, 36 k-points, bands at 47 k-points): 15 s each on 16 vCPUs (Intel Xeon), summing to 45 s.", "Together these used 80 vCPU-minutes."]}}